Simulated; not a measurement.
{"formula": "Ba2NiIr", "space_group": "R3m", "property": "a calculation that gave no result", "of": {"calculation": "magnetocrystalline anisotropy", "settings": {"functional": "r2SCAN", "self-consistent": false}}, "method": {"name": "magnetocrystalline anisotropy, for the crystal as relaxed in r²SCAN+rVV10", "program": "dft"}, "notes": ["The remaining notes are on the crystal's structure and ground state.", "r²SCAN+rVV10 can give a metal moments that are too large, or that the real one lacks, and can choose the wrong order."], "caution": "The crystal's structure or ground state is in some doubt; see the notes after the results.", "structure": {"cell": {"a": 4.25, "c": 25.338}, "sites": [["Ba", "3a", 0, 0, 0], ["Ba", "3a", 0, 0, 0.1617], ["Ni", "3a", 0, 0, 0.4141], ["Ir", "3a", 0, 0, 0.7476]], "relaxed_in": "r²SCAN+rVV10", "starting_structure": "a calculated one from the Open Quantum Materials Database"}, "ground_state": {"method": "r²SCAN+rVV10", "program": "dft", "energy_above_hull_meV_per_atom": 16, "magnetic_order": "ferromagnetic", "kind_of_order_is_decided_in_this_method": false}, "notes_on_the_results": {"notes": ["The anisotropy is not settled, since the spins' response to spin–orbit coupling could not be solved.", "The remaining notes are on the crystal's structure and ground state.", "The magnetic order is undecided, since a rougher run with opposed spins, which are slight within the atomic spheres, ended near or below parallel spins and wasn't followed up.", "Spin–orbit coupling takes the ground state's density of states at the Fermi level from 0.36 to 0.45 per eV per atom."]}, "run_times": {"this_calculation": ["r²SCAN single point with force-theorem magnetic anisotropy, stopped by an error (4 atoms, 392 k-points, spin-polarised): 27 s on 16 vCPUs (AMD EPYC)."]}}